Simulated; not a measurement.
{"formula": "UCuGa", "space_group": "P6_3/mmc", "property": "plasma frequency and Fermi velocity", "method": {"name": "r²SCAN", "program": "The DFT code and BoltzTraP2 26.3.1", "known_error": "In our tests on 28 metals, its plasma frequencies missed the measured ones by 13% in the median and were mostly too high, most of all in the magnets Fe and FeSn, at 1.7 and 2.6 times the measured."}, "notes": ["BoltzTraP2 interpolated the bands from 1144 irreducible k-points. The sums over the Fermi surface are at 300 K, without spin–orbit coupling, averaged over magnetic domains. The plasma frequency is Drude's, unscreened. All electrons are taken to have one mean free path λ, which isn't calculated. Correlations that make electrons heavier are left out.", "In reality an actinide's 5f bands are much changed by spin–orbit coupling and by correlation, which are left out, so these figures are only a rough guide wherever those bands reach the Fermi level.", "These are the figures of the magnetic order that is given, and can change much with that order.", "The remaining notes are on the crystal's structure and ground state.", "A partly filled 5f shell has several states in r²SCAN, and a calculation can end in one that is up to 0.1 eV per atom above the lowest, with another gap and another ranking of the magnetic orders. In our tests, r²SCAN's volumes for metals with moments on uranium ran from 4% too small to 7% too large.", "DFT can miss strong correlation in the 5f bands of uranium, so the real states at the Fermi level may be quite different.", "r²SCAN can give a metal moments that are too large, or that the real one lacks, and can choose the wrong order."], "caution": "The crystal's structure or ground state is in some doubt; see the notes after the results.", "values": {"plasma_frequency_eV": 2.65, "rms_fermi_velocity_1e5_m_per_s": 2.35, "resistivity_times_mean_free_path_1e-16_ohm_m2": 18.5, "lowest_plasma_frequency_eV": 1.98, "highest_plasma_frequency_eV": 3.63, "resistivity_times_mean_free_path_along_best_axis_1e-16_ohm_m2": 10.7, "resistivity_times_mean_free_path_along_worst_axis_1e-16_ohm_m2": 29.2}, "structure": {"cell": {"a": 4.62, "c": 5.722}, "sites": [["U", "2a", 0, 0, 0], ["Cu", "2c", "1/3", "2/3", 0.25], ["Ga", "2d", "1/3", "2/3", 0.75]], "relaxed_in": "r²SCAN", "starting_structure": "a calculated one from the Materials Project"}, "ground_state": {"method": "r²SCAN", "program": "dft", "energy_above_hull_meV_per_atom": 0, "magnetic_order": "antiferromagnetic"}, "notes_on_the_results": {"notes": ["The plasma frequency is 1.98 eV in the ab plane and 3.63 along c, with a root mean square of 2.65. On their own k-mesh, these sums have 0.85 states per eV and atom at the Fermi level.", "The resistivity times λ is 29.2 × 10⁻¹⁶ Ω m² in the ab plane and 10.7 along c, with a harmonic mean of 18.5.", "The remaining notes are on the crystal's structure and ground state.", "Learned potentials relaxed some other structures of this formula and put them higher, and DFT didn't calculate them, so one may still be lower.", "The ground state's moments on uranium are the spins alone, without the orbital moments that spin–orbit coupling brings. The real moments on uranium, and their order, may be quite different, and in many such metals they vanish."]}, "run_times": {"this_property": ["r²SCAN single point with band energies, 9 runs (12 atoms, 420 k-points, spin-polarised): from 62 s (bands at 176 k-points) to 1.8 min (bands at 320 k-points) on 16 vCPUs (AMD EPYC), summing to 13 min.", "BoltzTraP2, band interpolation and Boltzmann transport, 4 runs (12 atoms, 20 bands): from 4 s (72 irreducible k-points) to 12 s (1,144 irreducible k-points) on 4 vCPUs (AMD EPYC), summing to 28 s.", "Together these used 3.4 vCPU-hours."]}}